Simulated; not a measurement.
{"formula": "PrVO4", "space_group": "P2_1/c", "property": "elastic stiffness", "method": {"name": "r²SCAN, from the stresses under strains of about 1% with the atoms relaxed, at 0 K", "program": "our DFT code", "known_error": "In our tests of r²SCAN on semiconductors and insulators without moments, the bulk modulus was typically 6% from the measured one (167 crystals), and the shear modulus 4%, mostly too high (57)."}, "notes": ["The constants are the independent ones, in Voigt's notation, with x along a and y in the plane of a and b.", "The first three moduli are a polycrystal's, as Hill's means of Reuss's and Voigt's bounds, and they give the sound speeds and the Debye temperature. The hydrostatic bulk modulus is a single crystal's, in the limit of zero pressure. The minimum conductivity is Cahill's estimate of what vibrations alone would carry in the same solid fully disordered, at high temperature, and isn't the crystal's.", "An elastically stable crystal can still have unstable vibrations.", "With 4f held in the core, any softening from those electrons' order or their response to a strain is left out. In our tests on 19 such crystals of trivalent lanthanides, eight of them elements, the bulk modulus was typically 4% from the measured one.", "The remaining notes are on the crystal's structure and ground state.", "A real form can lie above another if it is made at high pressure or temperature. DFT can also misrank two forms, as r²SCAN puts rutile above anatase, and hcp Co above bcc.", "Pr is calculated as trivalent, with its 4f electrons held in the core, so their moment and levels are left out. Its PAW file is pslibrary's, regenerated with an added f projector that was set by agreement with VASP.", "Pr's filled 4f level can really lie above the anions' bands, and narrow the gap greatly.", "The gap in r²SCAN is usually too narrow, unless a real 4f level lies inside it."], "caution": "The crystal's structure or ground state is in some doubt; see the notes after the results.", "values": {"bulk_modulus_GPa": 111, "shear_modulus_GPa": 46.0, "young_modulus_GPa": 121, "poisson_ratio": 0.32, "elastically_stable": true, "elastic_constants_GPa": {"C11": 225, "C12": 54.3, "C13": 66.5, "C22": 207, "C23": 73.5, "C33": 179, "C44": 46.5, "C55": 28.6, "C66": 36.7, "C15": 4.7, "C25": -10.3, "C35": -1.4, "C46": -12.0}, "density_g_per_cm3": 5.2, "hydrostatic_bulk_modulus_GPa": 110, "bulk_modulus_bounds_GPa": [110, 111], "shear_modulus_bounds_GPa": [41.9, 50.1], "universal_anisotropy_index": 0.99, "bulk_over_shear_modulus": 2.41, "young_moduli_along_x_y_z_GPa": [194, 169, 142], "linear_compressibilities_along_x_y_z_per_TPa": [2.72, 2.97, 3.37], "longitudinal_sound_speed_km_per_s": 5.75, "transverse_sound_speed_km_per_s": 2.97, "mean_sound_speed_km_per_s": 3.33, "debye_temperature_K": 415, "minimum_lattice_thermal_conductivity_W_per_m_K": 1.1}, "measured": ["Measured on PrVO4 (I41/amd): density 4820 kg/m³, or 4.82 g/cm³.", "Measured on PrVO4 (I41/amd): density 4820 kg/m³."], "structure": {"cell": {"a": 6.678, "b": 7.239, "c": 8.34, "beta": 125.81}, "sites": [["Pr", "4e", 0.1771, 0.1544, 0.2774], ["V", "4e", 0.3148, 0.6636, 0.1996], ["O", "4e", 0.1141, 0.6546, 0.6129], ["O", "4e", 0.1777, 0.0034, 0.7525], ["O", "4e", 0.3471, 0.6039, 0.0194], ["O", "4e", 0.3878, 0.2185, 0.115]], "relaxed_in": "r²SCAN", "starting_structure": "a calculated one from the Materials Project"}, "ground_state": {"method": "r²SCAN", "program": "our DFT code", "energy_above_hull_meV_per_atom": 22, "magnetic_order_without_4f_moments": "none"}, "notes_on_the_results": {"notes": ["The remaining notes are on the crystal's structure and ground state.", "The crystal lies 22 meV per atom above another structure of this formula, one from the Materials Project in space group I4_1/amd."]}, "run_times": {"this_property": ["Our DFT code, r²SCAN relaxation in a fixed cell for the elastic constants, 9 runs (24 atoms, 60 k-points): from 16 s (5 steps) to 51 s (4 steps) on 16 vCPUs, summing to 4.6 min."]}}